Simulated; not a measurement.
{"formula": "YbClF", "space_group": "P4/nmm", "property": "lattice thermal conductivity", "of": {"temperature_K": 600}, "method": {"name": "the phonons' Boltzmann equation with three-phonon, four-phonon and isotope scattering, and wave-like tunnelling between branches, on forces from r²SCAN", "program": "The DFT code, phono3py 4.13 and FourPhonon 1.3, with our own scripts for the force constants", "known_error": "In our test of r²SCAN near 300 K on 7 crystals with such strongly damped phonons, it was typically a factor of 1.4 from the measured value, and mostly too low."}, "notes": ["The crystal is taken as perfectly ordered, and any mixing of its elements on one kind of site, as in a solid solution, would usually lower the conductivity, and greatly if their masses differ widely.", "The conductivity is a mean over directions, for the perfect lattice as it is at 0 K, whether or not that survives to this temperature.", "The force constants were fitted to the forces in 108 randomly displaced supercells, with Born charges found by perturbation theory with r²SCAN.", "The strongest bonds set the cubic forces' share, which says little of a loosely held atom.", "The carriers' medians are weighted by the heat that each mode carries, and that of the free path needn't be the product of the other two. These medians follow whichever modes still carry the heat, so more scattering can raise them.", "The carriers' speed along a direction is only its part that way, and the figures that name no direction are of the mean.", "Branches are counted from the lowest at each wavevector.", "The phonons' mesh has 2,025 wavevectors, and a listed mode's share of the heat is that of all its equivalent wavevectors together. The modes nearest Γ also stand for the longer waves that the mesh misses, so their shares, and those of the lowest frequencies, depend on the mesh.", "Tunnelling between branches is in the conductivity, and is left out of the shares of the heat and of the medians.", "Wavevectors q are in the reciprocal axes of the conventional cell.", "The values leave out spin–orbit coupling.", "The remaining notes are on the crystal's structure and ground state.", "r²SCAN binds trivalent Yb too weakly, by about 0.6 eV for each Yb atom beyond its usual error, and divalent YbCl₂ by 0.4, in our tests against measurement.", "r²SCAN puts ytterbium's filled 4f states too high, so the real gap may be much wider than r²SCAN's.", "With spin–orbit coupling a gap in r²SCAN is usually too narrow, so it needn't be nearer the real one than the gap without."], "caution": "Some of these results are doubtful; see the notes after them.", "values": {"conductivity_W_per_m_K": 1.4, "conductivity_by_axis_W_per_m_K": {"a": 1.7, "b": 1.7, "c": 0.79}, "isotopically_pure_conductivity_W_per_m_K": 1.4, "conductivity_in_100_nm_grains_W_per_m_K": 1.2, "conductivity_by_axis_within_one_100_nm_grain_W_per_m_K": {"a": 1.4, "b": 1.4, "c": 0.67}, "frequency_below_which_heat_is_carried_in_100_nm_grains_cm-1": {"50%": 61, "90%": 277}, "percent_of_heat_by_the_lowest_three_branches_in_100_nm_grains": 61, "lattice_thermal_diffusivity_mm2_per_s": 0.58, "isochoric_heat_capacity_MJ_per_m3_K": 2.37, "heat_carriers": {"median_free_path_nm": 5.1, "median_speed_km_per_s": 2.0, "median_lifetime_ps": 2.8, "percent_of_heat_capacity_that_carries_half_the_heat": 2.0}, "heat_carriers_along_the_best_direction": {"median_speed_km_per_s": 1.6, "median_lifetime_ps": 2.2, "percent_of_heat_capacity_that_carries_half_the_heat": 1.7}, "heat_carriers_along_the_worst_direction": {"median_speed_km_per_s": 1.5, "median_lifetime_ps": 5.5, "percent_of_heat_capacity_that_carries_half_the_heat": 0.29}, "frequency_below_which_heat_is_carried_cm-1": {"50%": 49, "90%": 266}, "percent_of_heat_by_frequency_cm-1": {"0 to 50": 50, "50 to 100": 23, "100 to 150": 6, "150 to 200": 4, "200 to 250": 5, "250 to 300": 7, "over 300": 5}, "percent_of_heat_by_branch": {"1": 22, "2": 19, "3": 26, "4": 4, "5": 5, "6": 1, "7 to 18": 22}, "modes_that_carry_the_most_heat": [{"branch": 3, "at": "q = (1/15, 0, 0)", "equivalent_wavevectors": 4, "frequency_cm-1": 22, "speed_km_per_s": 3.7, "lifetime_ps": 42, "percent_of_heat": 7.1}, {"branch": 3, "at": "q = (1/15, 0, 1/9)", "equivalent_wavevectors": 8, "frequency_cm-1": 30, "speed_km_per_s": 3.6, "lifetime_ps": 9.9, "percent_of_heat": 2.7}, {"branch": 1, "at": "q = (1/15, 0, 1/9)", "equivalent_wavevectors": 8, "frequency_cm-1": 14, "speed_km_per_s": 1.7, "lifetime_ps": 33, "percent_of_heat": 2.0}, {"branch": 1, "at": "q = (1/15, 0, 0)", "equivalent_wavevectors": 4, "frequency_cm-1": 13, "speed_km_per_s": 2.2, "lifetime_ps": 31, "percent_of_heat": 1.9}, {"branch": 1, "at": "q = (1/15, 1/15, 0)", "equivalent_wavevectors": 4, "frequency_cm-1": 17, "speed_km_per_s": 2.1, "lifetime_ps": 36, "percent_of_heat": 1.6}, {"branch": 2, "at": "q = (1/15, 1/15, 1/9)", "equivalent_wavevectors": 8, "frequency_cm-1": 21, "speed_km_per_s": 2.1, "lifetime_ps": 18, "percent_of_heat": 1.5}, {"branch": 2, "at": "q = (1/15, 0, 0)", "equivalent_wavevectors": 4, "frequency_cm-1": 13, "speed_km_per_s": 2.3, "lifetime_ps": 21, "percent_of_heat": 1.3}, {"branch": 2, "at": "q = (1/15, 0, 1/9)", "equivalent_wavevectors": 8, "frequency_cm-1": 18, "speed_km_per_s": 2.2, "lifetime_ps": 13, "percent_of_heat": 1.2}], "heat_capacity_weighted_anharmonic_linewidth_percent_of_frequency": 7.7, "cubic_forces_at_classical_thermal_displacements_percent_of_harmonic": 26, "four_phonon_percent_of_heat_carrying_phonons_scattering": 15, "tunnelling_percent_of_conductivity": 11}, "structure": {"origin_choice": 2, "cell": {"a": 3.883, "c": 6.83}, "sites": [["Yb", "2c", 0.25, 0.25, 0.2045], ["Cl", "2c", 0.25, 0.25, 0.6445], ["F", "2a", 0.75, 0.25, 0]], "relaxed_in": "r²SCAN", "starting_structure": "a calculated one from the Materials Project"}, "ground_state": {"method": "r²SCAN", "program": "dft", "energy_above_hull_meV_per_atom": 0, "magnetic_order": "none"}, "notes_on_the_results": {"notes": ["The conductivity would be 16% higher without four-phonon scattering, and unchanged in the relaxation-time approximation.", "Our own correction for the longest sound waves, which phono3py's mesh samples poorly, gives 9% of the conductivity.", "The grains' walls are taken to scatter every phonon. The conductivity in grains includes 0.16 W/(m K) of tunnelling, which was calculated again with the walls' scattering added to the modes' widths. The values by axis within one grain include tunnelling.", "Tunnelling isn't calculated again for the mean values without four-phonon scattering and with one isotope of each element, but is held at 0.16 W/(m K).", "By the fitted force constants, the lowest optical mode at Γ is 78 cm⁻¹, moving the atoms mostly perpendicular to c, with 97% of its kinetic energy on Yb; and the lowest mode of the waves that double the cell, at Z, is 41 cm⁻¹, moving the atoms mostly perpendicular to c, with 88% of its kinetic energy on Yb. A mode can be low because its atoms are heavy, so these shares needn't show which atom is held most loosely.", "At 600 K its phonons are strongly damped. Heat then also shifts their frequencies, which is left out, and can change the value by a third or more.", "A separate calculation of its harmonic spectrum, by frozen waves, found no imaginary mode at its own wavevectors."]}, "run_times": {"this_property": ["Drawing of randomly displaced supercells: 1 s on 4 vCPUs (AMD EPYC).", "r²SCAN single point, 104 runs: from 9 s (18 atoms, 18 k-points) to 40 s (30 atoms, 15 k-points) on 4 vCPUs (AMD EPYC), summing to 42 min.", "r²SCAN single point, 8 runs: from 12 s (18 atoms, 60 k-points) to 18 s (30 atoms, 3×3×3 k-mesh) on 16 vCPUs (AMD EPYC), summing to 1.9 min.", "r²SCAN DFPT permittivity and Born charges with their ground state (6 atoms, 192 k-points, 384-point k-mesh for the field's response in a reduced basis, 864-point k-mesh for the sum of the electric susceptibility): 2.2 min on 4 vCPUs (AMD EPYC).", "phono3py and FourPhonon, phonon Boltzmann transport with three-phonon scattering and randomly sampled four-phonon processes, after a fit of force constants to given forces (6 atoms, 2,025 three-phonon q-points): 3.8 min on 16 vCPUs (AMD EPYC).", "Together these used 4.4 vCPU-hours."]}}